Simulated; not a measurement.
{"formula": "Ti3SbN", "space_group": "C2/m", "property": "plasma frequency and Fermi velocity", "method": {"name": "r²SCAN", "program": "The DFT code and BoltzTraP2 26.3.1", "known_error": "In our tests on 28 metals, its plasma frequencies missed the measured ones by 13% in the median and were mostly too high, most of all in the magnets Fe and FeSn, at 1.7 and 2.6 times the measured."}, "notes": ["BoltzTraP2 interpolated the bands from 3032 irreducible k-points. The sums over the Fermi surface are at 300 K, without spin–orbit coupling. The plasma frequency is Drude's, unscreened. All electrons are taken to have one mean free path λ, which isn't calculated. Correlations that make electrons heavier are left out."], "values": {"plasma_frequency_eV": 2.36, "rms_fermi_velocity_1e5_m_per_s": 2.42, "resistivity_times_mean_free_path_1e-16_ohm_m2": 23.0, "lowest_plasma_frequency_eV": 2.18, "highest_plasma_frequency_eV": 2.45, "resistivity_times_mean_free_path_along_best_axis_1e-16_ohm_m2": 21.6, "resistivity_times_mean_free_path_along_worst_axis_1e-16_ohm_m2": 25.2}, "structure": {"cell": {"a": 9.872, "b": 4.05, "c": 8.432, "beta": 115.84}, "sites": [["Ti", "4i", 0.1166, 0, 0.1768], ["Ti", "4i", 0.1315, 0, 0.6841], ["Ti", "4i", 0.3533, 0, 0.0539], ["Sb", "4i", 0.393, 0, 0.5894], ["N", "4i", 0.1203, 0, 0.9326]], "relaxed_in": "r²SCAN", "starting_structure": "a calculated one from the Alexandria database"}, "ground_state": {"method": "r²SCAN", "program": "dft", "energy_above_hull_meV_per_atom": 102, "magnetic_order": "none"}, "notes_on_the_results": {"notes": ["The plasma frequency is 2.45 eV along b, 2.43 at 2° from the normal to the bc plane and 2.18 at 2° from c, with a root mean square of 2.36. On their own k-mesh, these sums have 0.55 states per eV and atom at the Fermi level.", "The resistivity times λ is 21.6 × 10⁻¹⁶ Ω m² along b, 22.6 at 14° from the normal to the bc plane and 25.2 at 14° from c, with a harmonic mean of 23.0.", "The remaining notes are on the crystal's structure and ground state.", "Another structure of this formula, one from Alexandria in space group Cmcm, lies 89 meV per atom below the crystal."]}, "run_times": {"this_property": ["r²SCAN single point with band energies, 8 runs (10 atoms, 288 k-points): from 10 s (bands at 320 k-points) to 63 s (bands at 1,516 k-points) on 16 vCPUs, summing to 4.2 min.", "BoltzTraP2, band interpolation and Boltzmann transport, 4 runs (10 atoms, 6 bands): from 4 s (134 irreducible k-points) to 55 s (3,032 irreducible k-points) on 4 vCPUs (AMD EPYC), summing to 71 s.", "Together these used 72 vCPU-minutes."]}}